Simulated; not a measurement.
{"formula": "Mg(ClO4)2·2H2O", "space_group": "C2/m", "property": "electric field gradients and quadrupole couplings", "method": {"name": "r²SCAN+rVV10", "program": "dft", "known_error": "In our tests on 74 crystals, 83 quadrupole couplings of various elements lay typically 10% from the measured ones, and within 25% four times in five, though small ones can be far off."}, "notes": ["The gradients are for atoms at rest. Vzz is the tensor's principal value of largest size. A coupling is the size of eQVzz/h, for the isotope's tabulated quadrupole moment Q (Stone, IAEA, INDC(NDS)-0833, 2021). A site's number counts its element's sites in the structure's order.", "Our tests had no ²H. Where water or a CH₃, NH₃ or NH₄ group turns, a measured coupling is an average, and can be far smaller.", "The remaining notes are on the crystal's structure and ground state.", "The gap in r²SCAN+rVV10 is typically 20 to 30% too narrow, by our tests."], "structure": {"cell": {"a": 13.952, "b": 5.232, "c": 5.235, "beta": 108.27}, "sites": [["Mg", "2a", 0, 0, 0], ["H", "8j", 0.1539, 0.1484, 0.8249], ["Cl", "4i", 0.3754, 0, 0.6743], ["O", "4i", 0.1207, 0, 0.8675], ["O", "4i", 0.3244, 0, 0.8736], ["O", "4i", 0.3062, 0, 0.4061], ["O", "8j", 0.0598, 0.2756, 0.2922]], "relaxed_in": "r²SCAN+rVV10", "starting_structure": "a calculated one from the Materials Project"}, "values": {"sites": {"Mg": {"Vzz_1e21_V_per_m2": -1.69, "asymmetry": 0.01, "isotope": "25Mg", "quadrupole_coupling_size_MHz": 8.11, "highest_NQR_line_MHz": 2.43}, "H": {"Vzz_1e21_V_per_m2": 4.16, "asymmetry": 0.13, "isotope": "2H", "quadrupole_coupling_size_MHz": 0.287, "highest_NQR_line_MHz": 0.225}, "Cl": {"Vzz_1e21_V_per_m2": -2.03, "asymmetry": 0.46, "Vzz_axis": "at 16° to its shortest bond (to O)", "isotope": "35Cl", "quadrupole_coupling_size_MHz": 4.01, "highest_NQR_line_MHz": 2.07}, "O1": {"Vzz_1e21_V_per_m2": -16.8, "asymmetry": 0.65, "isotope": "17O", "quadrupole_coupling_size_MHz": 10.4, "highest_NQR_line_MHz": 2.92}, "O2": {"Vzz_1e21_V_per_m2": 19.2, "asymmetry": 0.01, "isotope": "17O", "quadrupole_coupling_size_MHz": 11.9, "highest_NQR_line_MHz": 3.57}, "O3": {"Vzz_1e21_V_per_m2": 19.3, "asymmetry": 0.01, "isotope": "17O", "quadrupole_coupling_size_MHz": 12.0, "highest_NQR_line_MHz": 3.59}, "O4": {"Vzz_1e21_V_per_m2": 20.0, "asymmetry": 0.03, "isotope": "17O", "quadrupole_coupling_size_MHz": 12.4, "highest_NQR_line_MHz": 3.72}}}, "ground_state": {"method": "r²SCAN+rVV10", "program": "dft", "energy_above_hull_meV_per_atom": 47, "magnetic_order": "none"}, "notes_on_the_results": {"notes": ["By Löwdin's projections, Cl's p orbital along the axis of Vzz holds 1.00 electrons, and the two across it 1.00 each on average. These counts move charge from anions to cations, so they compare only between sites with like neighbours, and to about 0.03 electron. In our tests an imbalance of under 0.2 electron followed the gradient poorly."]}, "run_times": {"this_property": ["r²SCAN+rVV10 single point with electric field gradients (17 atoms, 200 k-points): 7 s on 16 vCPUs (AMD EPYC).", "r²SCAN+rVV10 single point (17 atoms, 200 k-points): 8 s on 16 vCPUs (AMD EPYC).", "Together these used 4.0 vCPU-minutes."]}}